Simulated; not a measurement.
{"formula": "ZrPdPtZn", "space_group": "I-4m2", "property": "plasma frequency and Fermi velocity", "method": {"name": "r²SCAN", "program": "The DFT code and BoltzTraP2 26.3.1", "known_error": "In our tests on 28 metals, its plasma frequencies missed the measured ones by 13% in the median and were mostly too high, most of all in the magnets Fe and FeSn, at 1.7 and 2.6 times the measured."}, "notes": ["BoltzTraP2 interpolated the bands from 725 irreducible k-points. The sums over the Fermi surface are at 300 K, without spin–orbit coupling. The plasma frequency is Drude's, unscreened. All electrons are taken to have one mean free path λ, which isn't calculated. Correlations that make electrons heavier are left out."], "structure": {"cell": {"a": 4.1, "c": 7.671}, "sites": [["Zr", "2a", 0, 0, 0], ["Pd", "2c", 0, 0.5, 0.25], ["Pt", "2d", 0, 0.5, 0.75], ["Zn", "2b", 0, 0, 0.5]], "relaxed_in": "r²SCAN", "starting_structure": "a calculated one from the Alexandria database"}, "values": {"plasma_frequency_eV": 2.4, "rms_fermi_velocity_1e5_m_per_s": 3.63, "resistivity_times_mean_free_path_1e-16_ohm_m2": 35.8, "lowest_plasma_frequency_eV": 1.48, "highest_plasma_frequency_eV": 2.74, "resistivity_times_mean_free_path_along_best_axis_1e-16_ohm_m2": 29.2, "resistivity_times_mean_free_path_along_worst_axis_1e-16_ohm_m2": 65.2}, "ground_state": {"method": "r²SCAN", "program": "dft", "energy_above_hull_meV_per_atom": 68, "magnetic_order": "none"}, "notes_on_the_results": {"notes": ["The plasma frequency is 2.74 eV in the ab plane and 1.48 along c, with a root mean square of 2.40. On their own k-mesh, these sums have 0.27 states per eV and atom at the Fermi level.", "The resistivity times λ is 29.2 × 10⁻¹⁶ Ω m² in the ab plane and 65.2 along c, with a harmonic mean of 35.8."]}, "run_times": {"this_property": ["r²SCAN single point with band energies, 5 runs (4 atoms, 800 k-points): from 15 s (bands at 114 k-points) to 37 s (bands at 725 k-points) on 4 vCPUs (AMD EPYC), summing to 1.9 min.", "BoltzTraP2, band interpolation and Boltzmann transport, 3 runs (4 atoms, 4 bands): from 6 s (114 irreducible k-points) to 8 s (725 irreducible k-points) on 4 vCPUs (Intel Xeon), summing to 20 s.", "Together these used 9.1 vCPU-minutes."]}}